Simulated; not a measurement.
{"formula": "NaCdNpBr6", "space_group": "P-31c", "property": "relaxed structure and formation energy", "method": {"name": "r²SCAN+U (U = 1 eV on Np)", "program": "dft", "known_error": "On 18 oxides and halides of Np and Pu in our tests, each left out of the fit of its elements' energies, it missed measured formation enthalpies by 0.04 eV per atom on average, but, partly against estimated enthalpies, it put some halides 0.05 to 0.27 too low."}, "notes": ["A learned potential took the relaxation's first steps, and DFT finished it. No distortion of lower symmetry was looked for, except any that an order of spins or orbitals brings, so the crystal may be unstable against one.", "The values with spin–orbit coupling rest on a further run, with no atom moved and the spins started along c. All the others leave it out.", "The hull is built from a list of measured and predicted phases of these elements, in the same method. Most of those were relaxed by a learned potential and then loosely by DFT, which in a few left the potential's cell as it was.", "The energies of the metals with a U, and of O₂, F₂ and Cl₂, each have a shift that is fitted to measured formation enthalpies.", "In our tests on halides, partly against estimated enthalpies, the method favoured trivalent Np too much, by up to 0.25 eV per atom, which bears on the energy above the hull.", "The formation energy is relative to bcc Na, hcp Cd, Np's fitted energy and solid Br₂.", "Our list of phases has no other structure of this formula, so none was compared.", "The moments on neptunium are the spins alone, without the orbital moment, which opposes the spin and is usually as large or larger. The real moments on neptunium, and their order, may be quite different, or they may vanish.", "Neptunium has no stable isotope, so this crystal is radioactive.", "The formation energy isn't corrected for spin–orbit coupling.", "In our tests on NpO₂ and PuO₂, the gap in r²SCAN+U was 0.9 to 1.4 eV too narrow (against the measured gaps in McCleskey et al., J. Appl. Phys. 113, 013515, 2013).", "With spin–orbit coupling a gap in r²SCAN+U is usually too narrow, so it needn't be nearer the real one than the gap without.", "r²SCAN+U can choose the wrong magnetic order, or give one to a crystal that really has none."], "caution": "Some of these results are doubtful; see the notes after them.", "structure": {"cell": {"a": 7.247, "c": 13.073}, "sites": [["Na", "2b", 0, 0, 0], ["Cd", "2c", "1/3", "2/3", 0.25], ["Np", "2d", "2/3", "1/3", 0.25], ["Br", "12i", 0.0138, 0.3544, 0.1279]], "relaxed_in": "r²SCAN+U (U = 1 eV on Np)", "before_relaxation": {"source": "a calculated one from the Alexandria database", "space_group": "P-31c", "cell": {"a": 7.283, "c": 13.4}, "sites": [["Na", "2b", 0, 0, 0], ["Cd", "2c", "1/3", "2/3", 0.25], ["Np", "2d", "2/3", "1/3", 0.25], ["Br", "12i", 0.0081, 0.3554, 0.1296]]}}, "values": {"formation_energy_eV_per_atom": -1.595, "energy_above_hull_meV_per_atom": 40, "band_gap_eV": 2.61, "gap_is_direct": true, "least_direct_gap_eV": 2.61, "density_g_per_cm3": 4.76, "volume_Å3_per_atom": 33.03, "magnetic_order": "ferromagnetic", "kind_of_order_is_decided_in_this_method": false, "net_moment_μB_per_formula_unit": 4.0, "band_gap_with_spin_orbit_eV": 2.31, "dimensions_of_bonding": 3, "is_polar": false, "nearest_neighbours_Å": {"Cd–Br": 2.79, "Np–Br": 2.92, "Na–Br": 3.02}, "neighbours": {"Na": "6 Br at 3.02 Å [NaBr₆ octahedron]", "Cd": "6 Br at 2.79 Å [CdBr₆ octahedron]", "Np": "6 Br at 2.92 Å [NpBr₆ octahedron, angles 83 to 93°]", "Br": "1 Cd at 2.79 Å, 1 Np at 2.92 Å and 1 Na at 3.02 Å"}, "lowest_mixture_of_other_formulas": [{"formula": "NpBr3", "space_group": "P6_3/m", "share_of_atoms": 0.444, "formation_energy_eV_per_atom": -1.975, "structure_is_from": "the Materials Project"}, {"formula": "CdBr2", "space_group": "P6_3mc", "share_of_atoms": 0.278, "formation_energy_eV_per_atom": -1.066, "structure_is_from": "the Materials Project"}, {"formula": "Na6CdBr8", "space_group": "Fm-3m", "share_of_atoms": 0.278, "formation_energy_eV_per_atom": -1.661, "structure_is_by_analogy": true}], "energy_above_that_mixture_meV_per_atom": 40}, "notes_on_the_results": {"notes": ["Through its 6 Br, Na shares corners with 6 Cd and 6 Np. Through its 6 Br, Cd shares edges with 3 Np, and corners with 6 Na. Through its 6 Br, Np shares edges with 3 Cd, and corners with 6 Na.", "The magnetic order is undecided, since the lowest states are too close to rank with confidence. The spins lie 7.2 Å or more apart and hardly couple, so they would be paramagnetic at all but the lowest temperatures.", "The gap depends on the order: in r²SCAN+U and on the same k-points, another state, with opposed spins and no net moment, has a gap that is 0.05 eV wider.", "Occupations of the f shells' natural orbitals, out of 1 for each spin, with U = 1 eV on Np: Np, majority 1.00 × 4, 0.05, 0.02 × 2 and minority 0.04, 0.03 × 2, 0.01 × 3, 0.00. These 5f orbitals are found without spin–orbit coupling, which would mix them, so the real states are combinations of them.", "The electrons with a U may settle in several states, and this is the lowest that a search found in this cell.", "The band gap is direct, at Γ. Both edges of the gap belong to the majority spin."]}, "run_times": {"relaxation_and_ground_state": ["The learned potential PET-OMat, first guess at the structure, which DFT may not use (18 atoms): 10 s on 4 vCPUs (AMD EPYC).", "r²SCAN+U single point, 6 runs (18 atoms, spin-polarised): from 15 s (12 k-points, light settings) to 62 s (32 k-points) on 4 vCPUs (AMD EPYC), summing to 3.3 min.", "r²SCAN+U single point, 6 runs (spin-polarised): from 13 s to 27 s (both of those: 36 atoms, 16 k-points, light settings) on 16 vCPUs (AMD EPYC), summing to 2.2 min.", "r²SCAN+U search for the lowest filling of the orbitals, 2 runs (18 atoms, 2×2×2 k-mesh, spin-polarised, light settings): 13 to 27 s each on 4 vCPUs (AMD EPYC).", "r²SCAN+U relaxation (18 atoms, 32 k-points, spin-polarised, 6 steps): 48 s on 16 vCPUs (AMD EPYC).", "r²SCAN+U single point with band energies, 3 runs (18 atoms, spin-polarised): from 12 s (12 k-points, bands at 9 k-points) to 22 s (75 k-points, bands at 24 k-points) on 16 vCPUs (AMD EPYC), summing to 50 s.", "r²SCAN+U+SOC single point with band energies, 2 runs (18 atoms, 12 k-points): 66 s (bands at 9 k-points) and 2.7 min (with a search for the band edges over many further k-points) on 16 vCPUs (AMD EPYC).", "Together these used 2.3 vCPU-hours."]}}